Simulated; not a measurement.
{"formula": "BiCu3Se4", "space_group": "I-42m", "property": "electron–phonon coupling and superconductivity", "method": {"name": "Harmonic phonons and their coupling to the electrons by linear response in PBEsol, with spin–orbit coupling, and then the isotropic Eliashberg equations, with an assumed μ* of 0.13, the conventional value (arXiv:cond-mat/9604124), which we take at the phonons' root mean square energy", "program": "dft", "known_error": "In our tests on 11 heavy superconductors it gave 0.4 to 3.4 times the measured transition temperatures, and typically 0.8 times."}, "notes": ["The mesh of phonons stands for a supercell 11 Å wide. The electrons' smearing of 0.4 eV, with which the phonons were calculated, can hide a weak charge-density wave. For the sums over the Fermi surface, the phonons and their coupling were interpolated onto a much denser mesh.", "Our own script gets the gap at 0 K, which is Δ and not 2Δ, from the isotropic transition by Mitrović's fit, the coherence length from that gap, and the penetration depth from λ and the plasma energy, as means over directions for a crystal without defects.", "It's in PBEsol since we don't run r²SCAN's linear response with spin–orbit coupling."], "caution": "Some of these results are doubtful; see the notes after them.", "structure": {"cell": {"a": 5.735, "c": 11.369}, "sites": [["Bi", "2a", 0, 0, 0], ["Cu", "2b", 0, 0, 0.5], ["Cu", "4d", 0, 0.5, 0.25], ["Se", "8i", 0.2219, 0.2219, 0.3616]], "relaxed_in": "r²SCAN", "starting_structure": "a calculated one from the Alexandria database"}, "values": {"electron_phonon_coupling_lambda": 0.49, "lambda_by_the_element_that_moves": {"Bi": 0.12, "Cu": 0.16, "Se": 0.22}, "three_lowest_branches_share_of_lambda_percent": 39, "most_strongly_coupled_share_of_the_zone_that_gives_half_of_lambda_percent": 41, "superconducting_temperature_K": 0.51, "superconducting_temperature_at_other_mu_star_K": {"0.10": 0.9, "0.16": 0.26}, "superconducting_temperature_anisotropic_K": 0.64, "superconducting_temperature_by_mcmillans_formula_K": 0.64, "superconducting_temperature_by_allen_and_dynes_formula_K": 0.66, "superconducting_gap_meV": 0.078, "london_penetration_depth_nm": 97, "coherence_length_nm": 550, "sommerfeld_coefficient_with_phonon_enhancement_mJ_per_K2_per_mol_of_formula_units": 16, "states_of_both_spins_at_fermi_level_per_eV_per_atom": 0.58, "plasma_energy_eV": 2.5, "root_mean_square_fermi_speed_1e6_m_per_s": 0.31, "coupling_weighted_logarithmic_mean_phonon_energy_meV": 8.1, "coupling_weighted_root_mean_square_phonon_energy_meV": 13, "lambda_times_mean_square_phonon_energy_meV2": 80, "phonon_energy_below_which_half_of_lambda_lies_meV": 7.0, "highest_phonon_energy_meV": 27}, "ground_state": {"method": "r²SCAN", "program": "dft", "energy_above_hull_meV_per_atom": 38, "magnetic_order": "none"}, "notes_on_the_results": {"notes": ["The values aren't for the structure given, but for the one to which it relaxes again in PBEsol without spin–orbit coupling, where its volume is 2.6% smaller.", "The anisotropic transition temperature is from equations that let the gap vary over the Fermi surface, and follow the density of states away from the Fermi level. At a quarter of that temperature, the middle 90% of the states at the Fermi level have gaps of 0.071 to 0.123 meV, a spread of 57% of their mean. With a transition under 1 K, that spread is unsure, and isn't among the values.", "With an eighth of the points on the mesh for the Fermi surface, λ comes out within 1%, and the transition within 0.1 K. The full mesh's density of states is within 3% of the converged one. The phonons' own mesh wasn't refined. The phonons were calculated directly at none of the wavevectors that would double the primitive cell, so an instability there could be missed.", "The remaining notes are on the crystal's structure and ground state.", "An estimate puts this formula's other structure higher. It rests on a stored DFT result in the DFT code's r²SCAN+rVV10, shifted by a fit to the scale of the DFT code's r²SCAN. Only the shift depends on a structure that a learned potential relaxed."]}, "run_times": {"this_property": ["PBEsol single point, 2 runs (8 atoms): 9 s (75 k-points) and 16 s (432 k-points) on 4 vCPUs.", "PBEsol relaxation (8 atoms, 200 k-points, 5 steps): 18 s on 4 vCPUs (AMD EPYC).", "PBEsol+SOC DFPT electron–phonon coupling with its ground state, Boltzmann resistivity and Eliashberg equations (8 atoms, 243 k-points, 9-point q-mesh, 4,608-point fine k- and q-mesh): 2.4 h on 60 vCPUs (AMD EPYC).", "Together these used 141 vCPU-hours."]}}